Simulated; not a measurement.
{"formula": "CuAl3P2Se2", "space_group": "P-4m2", "property": "lattice thermal conductivity", "of": {"temperature_K": 600}, "method": {"name": "the phonons' Boltzmann equation with three-phonon, four-phonon and isotope scattering, and wave-like tunnelling between branches, on forces from r²SCAN", "program": "The DFT code, phono3py 4.13 and FourPhonon 1.3, with our own scripts for the force constants", "known_error": "In our test of r²SCAN near 300 K on 44 crystals that are bonded in three dimensions, it lay typically 13% above single crystals' measured values and 50% above polycrystals', and one in ten was off by a factor of 2."}, "notes": ["The crystal is taken as perfectly ordered, and any mixing of its elements on one kind of site, as in a solid solution, would usually lower the conductivity, and greatly if their masses differ widely.", "The conductivity is a mean over directions, for the perfect lattice as it is at 0 K, whether or not that survives to this temperature.", "The force constants were fitted to the forces in 140 randomly displaced supercells, with Born charges found by perturbation theory with r²SCAN.", "The strongest bonds set the cubic forces' share, which says little of a loosely held atom.", "The carriers' medians are weighted by the heat that each mode carries, and that of the free path needn't be the product of the other two. These medians follow whichever modes still carry the heat, so more scattering can raise them.", "The carriers' speed along a direction is only its part that way, and the figures that name no direction are of the mean.", "Branches are counted from the lowest at each wavevector.", "The phonons' mesh has 1,445 wavevectors, and a listed mode's share of the heat is that of all its equivalent wavevectors together. The modes nearest Γ also stand for the longer waves that the mesh misses, so their shares, and those of the lowest frequencies, depend on the mesh. The four-phonon rates are sampled at random, so the lifetime and share of a mode that is scattered mostly that way can be far off.", "Tunnelling between branches is in the conductivity, and is left out of the shares of the heat and of the medians.", "The grains' walls are taken to scatter every phonon. The values by axis within one grain have the bulk crystal's tunnelling.", "Wavevectors q are in the reciprocal axes of the conventional cell.", "The remaining notes are on the crystal's structure and ground state.", "r²SCAN puts Cu's and Ag's filled d levels too high, so such a compound's gap is typically 0.6 to 1.1 eV too narrow, and can close."], "values": {"conductivity_W_per_m_K": 4.1, "conductivity_by_axis_W_per_m_K": {"a": 5.0, "b": 5.0, "c": 2.1}, "isotopically_pure_conductivity_W_per_m_K": 4.1, "conductivity_in_100_nm_grains_W_per_m_K": 2.7, "conductivity_by_axis_within_one_100_nm_grain_W_per_m_K": {"a": 3.5, "b": 3.5, "c": 1.0}, "frequency_below_which_heat_is_carried_in_100_nm_grains_cm-1": {"50%": 98, "90%": 307}, "percent_of_heat_by_the_lowest_three_branches_in_100_nm_grains": 37, "lattice_thermal_diffusivity_mm2_per_s": 2.1, "isochoric_heat_capacity_MJ_per_m3_K": 1.9, "heat_carriers": {"median_free_path_nm": 18, "median_speed_km_per_s": 2.6, "median_lifetime_ps": 8.3, "percent_of_heat_capacity_that_carries_half_the_heat": 0.94}, "heat_carriers_along_the_best_direction": {"median_speed_km_per_s": 2.2, "median_lifetime_ps": 5.6, "percent_of_heat_capacity_that_carries_half_the_heat": 1.1}, "heat_carriers_along_the_worst_direction": {"median_speed_km_per_s": 2.8, "median_lifetime_ps": 45, "percent_of_heat_capacity_that_carries_half_the_heat": 0.06}, "frequency_below_which_heat_is_carried_cm-1": {"50%": 56, "90%": 230}, "percent_of_heat_by_frequency_cm-1": {"0 to 50": 46, "50 to 100": 20, "100 to 150": 17, "150 to 200": 4, "200 to 250": 4, "250 to 300": 2, "300 to 350": 1, "350 to 400": 2, "over 400": 3}, "percent_of_heat_by_branch": {"1": 25, "2": 21, "3": 11, "4": 10, "5": 7, "6": 6, "7 to 24": 21}, "modes_that_carry_the_most_heat": [{"branch": 1, "at": "q = (1/17, 0, 0)", "equivalent_wavevectors": 4, "frequency_cm-1": 13, "speed_km_per_s": 2.6, "lifetime_ps": 360, "percent_of_heat": 7.1}, {"branch": 2, "at": "q = (1/17, 0, 0)", "equivalent_wavevectors": 4, "frequency_cm-1": 19, "speed_km_per_s": 3.8, "lifetime_ps": 87, "percent_of_heat": 3.7}, {"branch": 1, "at": "q = (1/17, 0, 1/5)", "equivalent_wavevectors": 8, "frequency_cm-1": 23, "speed_km_per_s": 2.9, "lifetime_ps": 68, "percent_of_heat": 3.2}, {"branch": 2, "at": "q = (1/17, 0, 1/5)", "equivalent_wavevectors": 8, "frequency_cm-1": 25, "speed_km_per_s": 3.0, "lifetime_ps": 58, "percent_of_heat": 3.1}, {"branch": 1, "at": "q = (1/17, 1/17, 0)", "equivalent_wavevectors": 4, "frequency_cm-1": 24, "speed_km_per_s": 3.5, "lifetime_ps": 91, "percent_of_heat": 2.9}, {"branch": 3, "at": "q = (1/17, 0, 0)", "equivalent_wavevectors": 4, "frequency_cm-1": 31, "speed_km_per_s": 5.6, "lifetime_ps": 31, "percent_of_heat": 2.9}, {"branch": 1, "at": "q = (1/17, 1/17, 1/5)", "equivalent_wavevectors": 8, "frequency_cm-1": 24, "speed_km_per_s": 2.5, "lifetime_ps": 70, "percent_of_heat": 2.2}, {"branch": 1, "at": "q = (0, 0, 1/5)", "equivalent_wavevectors": 2, "frequency_cm-1": 22, "speed_km_per_s": 3.4, "lifetime_ps": 81, "percent_of_heat": 1.8}], "heat_capacity_weighted_anharmonic_linewidth_percent_of_frequency": 2.5, "cubic_forces_at_classical_thermal_displacements_percent_of_harmonic": 25, "four_phonon_percent_of_heat_carrying_phonons_scattering": 25, "tunnelling_percent_of_conductivity": 4}, "structure": {"cell": {"a": 3.891, "c": 11.126}, "sites": [["Cu", "1a", 0, 0, 0], ["Al", "1d", 0, 0, 0.5], ["Al", "2f", 0.5, 0.5, 0.2558], ["P", "2g", 0, 0.5, 0.3773], ["Se", "2g", 0, 0.5, 0.8731]], "relaxed_in": "r²SCAN", "starting_structure": "a calculated one, made by putting other elements into a structure from the Materials Project or the Crystallography Open Database and relaxing it with the learned potential PET-OMat"}, "ground_state": {"method": "r²SCAN", "program": "dft", "energy_above_hull_meV_per_atom": 6, "magnetic_order": "none"}, "notes_on_the_results": {"notes": ["The conductivity would be 36% higher without four-phonon scattering, and 1% lower in the relaxation-time approximation.", "Our own correction for the longest sound waves, which phono3py's mesh samples poorly, gives 12% of the conductivity.", "Tunnelling isn't calculated again for the mean values without four-phonon scattering, with one isotope of each element and in grains, but is held at 0.17 W/(m K).", "By the fitted force constants, the lowest optical mode at Γ is 65 cm⁻¹, moving the atoms mostly perpendicular to c, with 41% of its kinetic energy on Se, 38% on Cu and 13% on Al; and the lowest mode of the waves that double the cell, at Z, is 45 cm⁻¹, moving the atoms mostly perpendicular to c, with 47% of its kinetic energy on Cu and 42% on Se.", "A separate calculation of its harmonic spectrum, by frozen waves, found no imaginary mode at its own wavevectors."]}, "run_times": {"this_property": ["Drawing of randomly displaced supercells: 1 s on 4 vCPUs (AMD EPYC).", "r²SCAN single point, 98 runs: from 13 s (24 atoms, 12 k-points) to 37 s (40 atoms, 2×2×2 k-mesh) on 4 vCPUs (AMD EPYC), summing to 39 min.", "r²SCAN single point, 46 runs: from 8 s (40 atoms, 10 k-points) to 18 s (40 atoms, 18 k-points) on 16 vCPUs (AMD EPYC), summing to 9.0 min.", "r²SCAN DFPT permittivity and Born charges with their ground state (8 atoms, 128 k-points, further k-points of its own for the field's response): 25 s on 16 vCPUs (AMD EPYC).", "phono3py and FourPhonon, phonon Boltzmann transport with three-phonon scattering and randomly sampled four-phonon processes, after a fit of force constants to given forces (8 atoms, 1,445 three-phonon q-points): 3.3 min on 16 vCPUs (AMD EPYC).", "Together these used 6.0 vCPU-hours."]}}